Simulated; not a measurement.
{"formula": "RhCu3Zn6", "space_group": "P2_1/m", "property": "relaxed structure and formation energy", "method": {"name": "r²SCAN", "program": "dft", "known_error": "On alloys and other crystals with few anions or none in our tests, it missed measured formation enthalpies by 0.05 eV per atom and volumes by 1.5% on average. Its competing phases and elements may have used any of our builds. Put on one zero, their energies agreed within 0.13 meV per atom in nine of ten, but about one magnetic run in fifty ended in another state."}, "notes": ["DFT took every step of the relaxation. No distortion of lower symmetry was looked for, except any that an order of spins or orbitals brings, so the crystal may be unstable against one.", "The hull is built from a list of measured and predicted phases of these elements, in the same method. Most of those were relaxed by a learned potential and then loosely by DFT, which in a few left the potential's cell as it was.", "In our tests the cohesive energies of 22 transition metals missed by 0.4 eV per atom on average, and a compound carries its elements' errors in proportion.", "The states at the Fermi level are averaged over about 0.1 eV.", "A label such as Cu1 counts that element's sites, in the structure's order.", "The formation energy is relative to fcc Rh, fcc Cu and hcp Zn.", "Our list of phases has no other structure of this formula, so none was compared."], "caution": "Some of these results are doubtful; see the notes after them.", "structure": {"cell": {"a": 7.807, "b": 3.9, "c": 8.537, "beta": 96.07}, "sites": [["Rh", "2e", 0.0633, 0.25, 0.3899], ["Cu", "2e", 0.2514, 0.25, 0.0119], ["Cu", "2e", 0.4436, 0.25, 0.5954], ["Cu", "2e", 0.6548, 0.25, 0.1931], ["Zn", "2e", 0.1503, 0.25, 0.7021], ["Zn", "2e", 0.371, 0.25, 0.3036], ["Zn", "2e", 0.538, 0.25, 0.8984], ["Zn", "2e", 0.7511, 0.25, 0.4894], ["Zn", "2e", 0.843, 0.25, 0.7953], ["Zn", "2e", 0.9452, 0.25, 0.0958]], "relaxed_in": "r²SCAN", "before_relaxation": {"source": "a calculated one from the Alexandria database", "space_group": "P2_1/m", "cell": {"a": 8.077, "b": 3.933, "c": 8.553, "beta": 94.22}, "sites": [["Rh", "2e", 0.0677, 0.25, 0.3899], ["Cu", "2e", 0.2494, 0.25, 0.0109], ["Cu", "2e", 0.4426, 0.25, 0.5968], ["Cu", "2e", 0.6558, 0.25, 0.1917], ["Zn", "2e", 0.1463, 0.25, 0.7012], ["Zn", "2e", 0.3723, 0.25, 0.303], ["Zn", "2e", 0.537, 0.25, 0.8991], ["Zn", "2e", 0.7524, 0.25, 0.4886], ["Zn", "2e", 0.8406, 0.25, 0.796], ["Zn", "2e", 0.9463, 0.25, 0.0973]]}}, "values": {"formation_energy_eV_per_atom": -0.177, "energy_above_hull_meV_per_atom": 45, "cohesive_energy_eV_per_atom": 2.77, "band_gap_eV": 0.0, "states_at_fermi_level_per_eV_per_atom": 0.26, "unenhanced_sommerfeld_coefficient_mJ_per_K2_per_mol_of_atoms": 0.61, "density_g_per_cm3": 8.81, "volume_Å3_per_atom": 12.92, "magnetic_order": "none", "dimensions_of_bonding": 3, "is_polar": false, "nearest_neighbours_Å": {"Cu–Zn": 2.5, "Rh–Zn": 2.58, "Zn–Zn": 2.6}, "neighbours": {"Rh": "10 Zn at 2.58 to 2.68 Å and 2 Rh at 2.95 Å", "Cu1": "10 Zn at 2.53 to 2.70 Å and 2 Cu at 2.77 Å [cuboctahedron]", "Cu2 and Cu3": "8 Zn at 2.50 to 2.65 Å and 4 Cu at 2.74 to 2.82 Å [cuboctahedron]", "Zn1": "4 Cu (1 at 2.55, 2 at 2.57 and 1 at 2.68 Å), 5 Zn (1 at 2.61, 2 at 2.71 and 2 at 2.76 Å) and 3 Rh (2 at 2.63 and 1 at 2.68 Å) [cuboctahedron]", "Zn2": "5 Cu (2 at 2.50, 2 at 2.53 and 1 at 2.57 Å), 1 Rh at 2.59 Å and 6 Zn (2 at 2.65, 2 at 2.75 and 2 at 2.86 Å)", "Zn3": "7 Cu at 2.53 to 2.61 Å and 5 Zn (1 at 2.62, 2 at 2.72 and 2 at 2.75 Å) [cuboctahedron]", "Zn4": "4 Cu (2 at 2.53, 1 at 2.56 and 1 at 2.65 Å), 3 Rh (2 at 2.58 and 1 at 2.66 Å) and 5 Zn (1 at 2.63, 2 at 2.71 and 2 at 2.86 Å)", "Zn5": "8 Zn at 2.60 to 2.66 Å, 2 Rh at 2.66 Å and 2 Cu at 2.70 Å [cuboctahedron]", "Zn6": "4 Cu (1 at 2.50, 1 at 2.57 and 2 at 2.59 Å), 1 Rh at 2.58 Å and 7 Zn at 2.60 to 2.76 Å [cuboctahedron]"}, "shortest_distances_of_other_pairs_Å": {"Rh–Cu": 3.29}, "lowest_mixture_of_other_formulas": [{"formula": "Cu5Zn8", "space_group": "I-43m", "share_of_atoms": 0.6, "formation_energy_eV_per_atom": -0.126, "structure_is_from": "the Materials Project"}, {"formula": "RhCuZn2", "space_group": "P4/mmm", "share_of_atoms": 0.277, "formation_energy_eV_per_atom": -0.36, "structure_is_from": "OQMD"}, {"formula": "RhZn3", "space_group": "I4/mmm", "share_of_atoms": 0.123, "formation_energy_eV_per_atom": -0.386, "structure_is_from": "Alexandria"}], "energy_above_that_mixture_meV_per_atom": 45, "lower_form_from_a_second_start": {"space_group": "P2_1/m", "cell": {"a": 7.032, "b": 4.218, "c": 9.388, "beta": 112.45}, "sites": [["Rh", "2e", 0.0642, 0.25, 0.3796], ["Cu", "2e", 0.2668, 0.25, -0.0282], ["Cu", "2e", 0.4748, 0.25, 0.5742], ["Cu", "2e", 0.6571, 0.25, 0.1646], ["Zn", "2e", 0.1766, 0.25, 0.679], ["Zn", "2e", 0.3631, 0.25, 0.2731], ["Zn", "2e", 0.5639, 0.25, 0.8746], ["Zn", "2e", 0.7538, 0.25, 0.4632], ["Zn", "2e", 0.8682, 0.25, 0.7671], ["Zn", "2e", 0.9592, 0.25, 0.0735]]}}, "notes_on_the_results": {"notes": ["Started from a learned potential's guess instead, DFT relaxes the crystal into another form, with space group P2_1/m and 12.87 Å³ per atom, which is 21 meV per atom lower, and which the energy above the hull doesn't count.", "Neighbours in that form: Rh has 10 Zn at 2.59 to 2.68 Å and 2 Cu at 2.77 and 2.80 Å [anticuboctahedron]. Cu1 has 9 Zn at 2.57 to 2.73 Å and 3 Cu (2 at 2.63 and 1 at 2.65 Å) [anticuboctahedron]. Cu2 has 9 Zn at 2.55 to 2.67 Å, 2 Cu at 2.62 Å and 1 Rh at 2.77 Å [anticuboctahedron]. Cu3 has 8 Zn at 2.55 to 2.63 Å, 3 Cu (2 at 2.63 and 1 at 2.65 Å) and 1 Rh at 2.80 Å [anticuboctahedron]. Zn1 and Zn4 have 4 Cu at 2.55 to 2.63 Å, 5 Zn at 2.60 to 2.89 Å and 3 Rh at 2.59 to 2.63 Å [anticuboctahedron]. Zn2 has 5 Cu (2 at 2.56, 2 at 2.63 and 1 at 2.65 Å), 6 Zn at 2.60 to 2.74 Å and 1 Rh at 2.65 Å [anticuboctahedron]. Zn3 has 7 Cu at 2.55 to 2.65 Å and 5 Zn (1 at 2.64, 2 at 2.68 and 2 at 2.69 Å) [anticuboctahedron]. Zn5 has 8 Zn at 2.60 to 2.70 Å, 2 Rh at 2.66 Å and 2 Cu at 2.67 and 2.73 Å [anticuboctahedron]. Zn6 has 4 Cu (3 at 2.58 and 1 at 2.68 Å), 7 Zn at 2.60 to 2.74 Å and 1 Rh at 2.68 Å [anticuboctahedron]. The shortest Rh–Rh distance is 3.45 Å.", "The other values and the later notes are of the crystal, and not of that form.", "No lower state came from starting with parallel or opposed spins."]}, "run_times": {"relaxation_and_ground_state": ["The learned potential PET-MAD, first guess at the structure, which DFT may not use (20 atoms): 16 s on 4 vCPUs (AMD EPYC).", "r²SCAN single point, 2 runs (20 atoms, 36 k-points, spin-polarised): 44 to 47 s each on 4 vCPUs (Intel Xeon).", "r²SCAN single point, 22 runs: from 11 s (20 atoms, 120 k-points, spin-polarised, light settings) to 84 s (40 atoms, 64 k-points, spin-polarised, light settings) on 16 vCPUs, summing to 13 min.", "r²SCAN relaxation, 5 runs (20 atoms): from 16 s (60 k-points, 5 steps) to 71 s (150 k-points, 8 steps) on 16 vCPUs, summing to 3.4 min.", "r²SCAN single point with band energies (20 atoms, 180 k-points, bands at 258 k-points): 61 s on 16 vCPUs (Intel Xeon).", "Together these used 4.8 vCPU-hours."]}}